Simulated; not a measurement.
{"formula": "Mg3N2", "space_group": "Ia-3", "property": "elastic stiffness", "method": {"name": "r²SCAN, from the stresses under strains of about 1% with the atoms relaxed, at 0 K", "program": "dft", "known_error": "In our tests of r²SCAN on semiconductors and insulators without moments, the bulk modulus was typically 6% from the measured one (167 crystals), and the shear modulus 4%, mostly too high (57)."}, "notes": ["The constants are the independent ones, in Voigt's notation.", "The first three moduli are a polycrystal's, as Hill's means of Reuss's and Voigt's bounds, and they give the sound speeds and the Debye temperature. The hydrostatic bulk modulus is a single crystal's, in the limit of zero pressure. The minimum conductivity is Cahill's estimate of what vibrations alone would carry in the same solid fully disordered, at high temperature, and isn't the crystal's.", "An elastically stable crystal can still have unstable vibrations.", "The remaining notes are on the crystal's structure and ground state.", "The gap in r²SCAN is typically 20 to 30% too narrow, by our tests."], "structure": {"cell": {"a": 9.932}, "sites": [["Mg", "48e", 0.0978, 0.139, 0.6322], ["N", "8a", 0, 0, 0], ["N", "24d", 0.2808, 0, 0.25]], "relaxed_in": "r²SCAN", "starting_structure": "a calculated one from the Materials Project"}, "values": {"bulk_modulus_GPa": 119, "shear_modulus_GPa": 85.6, "young_modulus_GPa": 207, "poisson_ratio": 0.21, "elastically_stable": true, "elastic_constants_GPa": {"C11": 218, "C12": 69.8, "C44": 94.3}, "density_g_per_cm3": 2.74, "hydrostatic_bulk_modulus_GPa": 119, "bulk_modulus_bounds_GPa": [119, 119], "shear_modulus_bounds_GPa": [84.9, 86.2], "universal_anisotropy_index": 0.07, "bulk_over_shear_modulus": 1.39, "young_moduli_along_x_y_z_GPa": [184, 184, 184], "linear_compressibilities_along_x_y_z_per_TPa": [2.8, 2.8, 2.8], "longitudinal_sound_speed_km_per_s": 9.23, "transverse_sound_speed_km_per_s": 5.59, "mean_sound_speed_km_per_s": 6.18, "debye_temperature_K": 798, "minimum_lattice_thermal_conductivity_W_per_m_K": 2.1}, "measured": ["Measured: density 2.71 g/cm³ (specific gravity).", "Measured: density 2.712 g/cm³ (Mn2O3 type)."], "ground_state": {"method": "r²SCAN", "program": "dft", "energy_above_hull_meV_per_atom": 0, "magnetic_order": "none"}, "run_times": {"this_property": ["r²SCAN relaxation in a fixed cell for the elastic constants, 3 runs (40 atoms, 32 k-points): from 10 s (2 steps) to 29 s (5 steps) on 16 vCPUs (AMD EPYC), summing to 66 s."]}}